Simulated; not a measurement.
{"material": "amorphous SiO₂/largely crystalline HfO₂ with an oxide layer of 75% Nb and 25% Be", "family": "dipole layers between amorphous silica and largely crystalline hafnia", "design": {"dopant": "Nb", "codopant": "Be", "share": 25}, "added_cations_1e14_per_cm2": {"Be": 1.81, "Nb": 5.44}, "method": "Learned potentials made this structure. NEP89 quenched the two films, and PET-MAD relaxed them, and then, with every mass set to 25 u, melted the middle of the stack at 5000 K, held it at 3200 K for 4.5 ps, cooled it to 1400 K in 9 ps and then to 100 K, and relaxed it. r²SCAN at 500 eV (PAW, Γ point, dipole correction) then relaxed it for up to 12 steps, towards 0.12 eV/Å. Atoms tagged 0 stayed where the potentials put them, and those tagged 2 moved as one body. The undoped stacks' and crystalline oxides' values were calculated beforehand in the DFT code, with the same PAW files. A threshold shift is the vacuum step of a blank, which is the same stack with a layer of HfO₂, less this stack's.", "check_against_measurements": "This method missed its check: for six elements, differences between mean shifts were 0.32 V off, where 0.25 was allowed and predicting no change gives 0.44. That supports a large change's direction, and not its size. The other quantities are unchecked. No measured shift was compared for Be. No measured shift was compared for Nb.", "limits": "There is no silicon channel, gate metal or fixed charge, and the layer was put at the interface by hand. The potentials have no explicit long-range electrostatics. PET-MAD's energies favour large dipoles more than r²SCAN's do, so it probably exaggerates differences between layers. The slab's free faces can set its gap. The melt's height is fixed by an assumed volume for each oxide, which the added thickness mostly repeats.", "note": "This is one small glass. Its step scatters from glass to glass by 0.6 to 1.2 V, depending on the layer, so only the mean of many is a prediction. A state's shares are as the DFT code divides it among the atoms, and another division would give other shares.", "zero_of_the_shifts": "The blank only adds HfO₂ to HfO₂, which should shift nothing, yet its vacuum step lies 0.26 ± 0.05 V from that of the stack with no layer, for an unknown cause. So the zero of these shifts is unsure by about that much, and those from the blank were mostly more negative than the measured ones. This layer's mean shift is negative from the blank and positive from the stack with no layer, so the calculation doesn't show which way it moves a threshold.", "threshold_shift_of_all_cells_V": {"mean": -0.161, "standard_error": 0.064, "cells": 128, "mean_from_the_stack_with_no_layer": 0.104}, "r2SCAN": {"vacuum_step_hafnia_less_silica_eV": -1.171, "slab_gap_eV": 2.777, "highest_filled_state_shares": {"O": 0.95, "Si": 0.0, "Hf": 0.04, "Nb": 0.01, "Be": 0.0}, "lowest_empty_state_shares": {"O": 0.33, "Si": 0.0, "Hf": 0.08, "Nb": 0.59, "Be": 0.0}, "threshold_shift_V": -0.106, "largest_force_left_eV_per_angstrom": 0.064, "dopants": {"Be": {"effective_coordination_number": 3.34, "oxygen_bond_angstrom": 1.569, "share_of_its_oxygens_on_Si": 0.14, "share_of_its_oxygens_on_Hf": 0.57}, "Nb": {"effective_coordination_number": 4.74, "oxygen_bond_angstrom": 1.927, "share_of_its_oxygens_on_Si": 0.28, "share_of_its_oxygens_on_Hf": 0.66}}, "Si_O_Si_bridges": 42, "oxygens_on_one_Si": 12, "O_O_bonds": 0}, "structure_from_the_learned_potentials": {"cell_angstrom": [10.5, 10.5, 29.0], "elements": "O O O O O O Si O Si Si Si O O O O O Si Si Si O O O O O O Si Si Si O O O Si O O O O Si O O O O Si O O O O Si Si O O Si Si O O Si O O O O O Si Si Si Si O O O Si O O O Si O O Hf O O Hf Hf Hf O O O Hf O O O O Hf O O O Hf O O Hf O O O O Hf O Hf O O Hf O O O O O O Hf Hf Hf O Hf Hf O O O Hf Hf O Hf O O O Hf O Hf O O O O O O O O Hf Hf O O Hf O Nb O Nb O O Nb O O O Be O O O O Be O Nb Nb O Nb O O O O", "tags": "0100011001001011101011011001110111101000011011110111000011000001101010102222111211211221221221212221112212222111221111111222111212112121212222111111111111111111111111111", "positions_angstrom": [[2.609, 7.785, 8.105], [7.649, 4.828, 10.898], [5.663, 5.964, 8.322], [4.306, 8.141, 6.156], [8.296, 1.01, 5.993], [10.145, 9.551, 17.68], [7.874, 0.713, 11.08], [8.242, 5.737, 7.317], [5.286, 4.387, 8.255], [10.391, 7.678, 12.597], [10.488, 8.053, 6.27], [6.395, 3.799, 7.246], [10.086, 4.388, 9.909], [2.153, 3.563, 5.536], [5.526, 3.691, 9.685], [1.055, 9.71, 9.438], [4.336, 3.455, 13.078], [8.825, 5.439, 5.83], [1.262, 8.155, 8.95], [3.838, 4.085, 7.593], [4.513, 0.799, 10.154], [0.789, 1.023, 13.319], [0.274, 1.742, 5.826], [7.324, 2.25, 11.032], [5.222, 0.188, 12.644], [6.728, 1.001, 6.323], [0.624, 3.317, 6.071], [4.014, 0.743, 11.72], [7.812, 7.045, 9.528], [9.401, 0.523, 10.58], [6.477, 1.127, 7.951], [5.678, 0.26, 9.126], [1.338, 3.104, 15.135], [6.897, 10.318, 10.124], [5.609, 4.007, 12.235], [6.797, 8.0, 7.34], [0.79, 3.472, 9.203], [1.538, 8.068, 5.752], [9.853, 0.628, 8.021], [2.889, 5.972, 6.081], [6.051, 10.086, 5.899], [1.468, 10.089, 13.058], [0.905, 1.915, 9.607], [4.785, 4.361, 5.176], [3.689, 2.239, 12.223], [7.441, 6.239, 14.33], [6.533, 3.665, 10.963], [0.069, 0.514, 9.454], [9.567, 6.902, 5.532], [2.005, 4.318, 9.964], [6.489, 10.265, 13.505], [7.912, 6.411, 10.992], [9.976, 4.324, 5.501], [4.895, 9.647, 8.221], [7.15, 6.618, 8.134], [6.222, 2.207, 5.339], [2.763, 10.289, 12.053], [1.233, 7.072, 10.148], [7.487, 4.775, 5.067], [0.604, 3.731, 7.625], [3.409, 4.463, 6.059], [5.507, 8.925, 6.902], [6.265, 3.812, 5.626], [6.392, 7.101, 13.476], [1.744, 9.424, 14.534], [0.049, 7.833, 7.922], [4.977, 3.015, 14.496], [2.859, 7.511, 6.521], [9.459, 6.731, 11.502], [9.984, 9.557, 5.921], [7.784, 0.213, 12.64], [9.77, 0.587, 6.414], [8.938, 3.602, 21.919], [1.945, 8.853, 21.926], [7.188, 10.267, 22.404], [3.688, 1.207, 23.933], [0.421, 4.982, 20.233], [2.022, 2.665, 20.029], [2.111, 5.834, 19.175], [5.44, 2.354, 23.507], [8.57, 5.932, 17.119], [5.897, 0.627, 17.546], [3.694, 8.898, 23.884], [9.06, 9.543, 19.456], [1.884, 1.108, 18.548], [1.941, 6.131, 22.116], [7.191, 6.458, 23.928], [0.841, 7.412, 19.511], [7.19, 5.017, 22.402], [1.941, 3.603, 21.921], [6.193, 5.411, 19.422], [5.443, 3.6, 21.92], [3.689, 10.266, 22.407], [5.888, 6.128, 16.865], [8.94, 8.851, 21.922], [4.167, 6.573, 15.713], [0.192, 6.458, 23.93], [5.439, 0.88, 22.118], [7.19, 1.208, 23.928], [8.752, 0.938, 18.769], [8.894, 7.039, 15.393], [3.403, 7.37, 19.927], [8.939, 2.355, 23.504], [3.691, 3.649, 23.878], [3.496, 4.627, 20.258], [1.942, 7.602, 23.508], [1.94, 0.881, 22.118], [0.19, 1.209, 23.931], [3.692, 6.456, 23.929], [0.181, 2.224, 20.337], [0.825, 0.917, 16.036], [7.181, 10.071, 20.324], [0.19, 10.268, 22.406], [3.69, 5.017, 22.402], [9.686, 6.058, 18.933], [4.598, 8.498, 15.951], [5.235, 3.544, 19.774], [5.688, 2.209, 16.115], [0.718, 5.73, 17.646], [8.466, 4.201, 18.917], [8.563, 7.623, 19.245], [5.441, 7.603, 23.504], [1.94, 2.354, 23.506], [0.189, 8.899, 23.882], [5.041, 6.983, 18.884], [3.75, 10.045, 20.268], [4.02, 1.988, 19.849], [8.94, 0.878, 22.116], [2.027, 9.043, 19.721], [5.438, 8.852, 21.919], [5.508, 0.346, 19.584], [5.675, 8.836, 18.415], [5.441, 6.129, 22.114], [10.343, 5.492, 15.043], [7.188, 8.9, 23.878], [2.361, 9.063, 17.646], [7.19, 3.651, 23.88], [7.357, 3.447, 16.177], [0.187, 3.65, 23.877], [0.19, 5.018, 22.403], [8.941, 7.603, 23.507], [8.941, 6.13, 22.116], [0.307, 9.977, 20.332], [8.785, 2.443, 19.919], [6.776, 7.086, 11.907], [1.325, 4.72, 14.078], [2.285, 5.991, 15.394], [6.106, 9.391, 16.552], [0.287, 7.694, 16.051], [6.358, 0.406, 15.051], [0.8, 5.39, 10.991], [0.569, 4.124, 12.465], [3.684, 1.759, 16.451], [3.584, 6.216, 17.725], [0.831, 1.67, 14.64], [7.686, 8.543, 16.344], [6.674, 2.166, 20.016], [5.458, 3.472, 17.756], [4.934, 6.576, 13.897], [0.897, 6.229, 16.189], [1.057, 6.525, 12.757], [1.004, 9.401, 16.453], [2.035, 2.135, 17.037], [0.554, 9.064, 12.144], [7.114, 4.741, 17.455], [3.139, 4.498, 13.358], [2.076, 3.65, 18.241], [9.396, 8.038, 13.77], [6.476, 8.696, 13.885]]}, "structure_after_r2SCAN": {"cell_angstrom": [10.5, 10.5, 29.0], "elements": "O O O O O O Si O Si Si Si O O O O O Si Si Si O O O O O O Si Si Si O O O Si O O O O Si O O O O Si O O O O Si Si O O Si Si O O Si O O O O O Si Si Si Si O O O Si O O O Si O O Hf O O Hf Hf Hf O O O Hf O O O O Hf O O O Hf O O Hf O O O O Hf O Hf O O Hf O O O O O O Hf Hf Hf O Hf Hf O O O Hf Hf O Hf O O O Hf O Hf O O O O O O O O Hf Hf O O Hf O Nb O Nb O O Nb O O O Be O O O O Be O Nb Nb O Nb O O O O", "tags": "0100011001001011101011011001110111101000011011110111000011000001101010102222111211211221221221212221112212222111221111111222111212112121212222111111111111111111111111111", "positions_angstrom": [[2.609, 7.785, 8.105], [7.696, 4.766, 10.846], [5.663, 5.964, 8.322], [4.306, 8.141, 6.156], [8.296, 1.01, 5.993], [10.309, 9.398, 17.65], [7.903, 0.653, 11.045], [8.242, 5.737, 7.317], [5.286, 4.387, 8.255], [10.451, 7.61, 12.59], [10.488, 8.053, 6.27], [6.395, 3.799, 7.246], [10.143, 4.364, 9.923], [2.153, 3.563, 5.536], [5.535, 3.679, 9.678], [1.079, 9.702, 9.421], [4.454, 3.394, 13.123], [8.825, 5.439, 5.83], [1.265, 8.145, 8.947], [3.838, 4.085, 7.593], [4.58, 0.777, 10.188], [0.814, 0.927, 13.321], [0.274, 1.742, 5.826], [7.341, 2.183, 10.982], [5.246, -0.082, 12.622], [6.728, 1.001, 6.323], [0.624, 3.317, 6.071], [4.082, 0.63, 11.749], [7.835, 7.021, 9.527], [9.438, 0.488, 10.575], [6.477, 1.127, 7.951], [5.706, 0.238, 9.124], [1.482, 2.977, 15.109], [6.944, 10.253, 10.076], [5.701, 3.926, 12.239], [6.797, 8.0, 7.34], [0.824, 3.454, 9.194], [1.538, 8.068, 5.752], [9.853, 0.628, 8.021], [2.889, 5.972, 6.081], [6.051, 10.086, 5.899], [1.504, 10.008, 13.027], [0.932, 1.896, 9.592], [4.785, 4.361, 5.176], [3.849, 2.095, 12.368], [7.602, 6.119, 14.339], [6.573, 3.61, 10.931], [0.092, 0.502, 9.44], [9.567, 6.902, 5.532], [2.051, 4.288, 9.94], [6.55, 10.124, 13.484], [7.973, 6.343, 10.97], [9.976, 4.324, 5.501], [4.895, 9.647, 8.221], [7.15, 6.618, 8.134], [6.222, 2.207, 5.339], [2.776, 10.234, 12.003], [1.247, 7.051, 10.134], [7.487, 4.775, 5.067], [0.604, 3.731, 7.625], [3.409, 4.463, 6.059], [5.507, 8.925, 6.902], [6.265, 3.812, 5.626], [6.534, 6.974, 13.504], [1.829, 9.313, 14.478], [0.049, 7.833, 7.922], [5.096, 3.073, 14.576], [2.859, 7.511, 6.521], [9.517, 6.652, 11.498], [9.984, 9.557, 5.921], [7.806, 0.124, 12.596], [9.77, 0.587, 6.414], [9.16, 3.376, 21.9], [2.167, 8.627, 21.906], [7.41, 10.04, 22.385], [3.91, 0.981, 23.914], [0.642, 4.746, 20.201], [2.211, 2.468, 20.002], [2.332, 5.63, 19.148], [5.662, 2.128, 23.488], [8.753, 5.784, 17.123], [6.056, 0.475, 17.515], [3.915, 8.672, 23.865], [9.258, 9.365, 19.442], [2.078, 0.939, 18.499], [2.163, 5.905, 22.097], [7.413, 6.231, 23.909], [1.063, 7.19, 19.51], [7.411, 4.79, 22.384], [2.162, 3.377, 21.902], [6.408, 5.22, 19.404], [5.665, 3.374, 21.901], [3.911, 10.04, 22.388], [6.085, 5.969, 16.866], [9.161, 8.625, 21.903], [4.311, 6.383, 15.71], [0.413, 6.231, 23.911], [5.66, 0.653, 22.099], [7.412, 0.982, 23.91], [8.957, 0.766, 18.749], [9.03, 6.941, 15.427], [3.636, 7.164, 19.863], [9.161, 2.128, 23.485], [3.913, 3.423, 23.859], [3.702, 4.419, 20.242], [2.164, 7.376, 23.489], [2.162, 0.655, 22.098], [0.411, 0.983, 23.912], [3.914, 6.229, 23.91], [0.39, 1.993, 20.343], [0.968, 0.786, 16.027], [7.386, 9.876, 20.298], [0.412, 10.042, 22.388], [3.912, 4.79, 22.383], [9.903, 5.874, 18.923], [4.734, 8.31, 15.954], [5.439, 3.345, 19.764], [5.839, 2.088, 16.1], [0.906, 5.566, 17.621], [8.68, 4.011, 18.879], [8.783, 7.445, 19.221], [5.663, 7.377, 23.485], [2.162, 2.128, 23.487], [0.411, 8.673, 23.863], [5.277, 6.792, 18.823], [3.957, 9.841, 20.246], [4.228, 1.791, 19.824], [9.162, 0.652, 22.097], [2.246, 8.824, 19.701], [5.66, 8.625, 21.9], [5.708, 0.16, 19.564], [5.863, 8.674, 18.371], [5.663, 5.902, 22.095], [10.471, 5.364, 15.037], [7.409, 8.674, 23.86], [2.52, 8.871, 17.612], [7.412, 3.424, 23.861], [7.549, 3.274, 16.157], [0.409, 3.424, 23.858], [0.412, 4.792, 22.384], [9.162, 7.377, 23.488], [9.163, 5.904, 22.097], [0.525, 9.752, 20.305], [9.0, 2.263, 19.901], [6.875, 7.013, 11.927], [1.427, 4.593, 14.063], [2.417, 5.856, 15.359], [6.237, 9.257, 16.508], [0.442, 7.55, 16.031], [6.437, 0.303, 15.005], [0.871, 5.365, 10.993], [0.638, 4.067, 12.445], [3.843, 1.598, 16.393], [3.79, 5.974, 17.695], [0.942, 1.549, 14.65], [7.847, 8.447, 16.356], [6.888, 1.981, 19.991], [5.644, 3.318, 17.739], [5.087, 6.416, 13.906], [1.044, 6.089, 16.167], [1.135, 6.474, 12.732], [1.162, 9.262, 16.434], [2.198, 1.987, 17.006], [0.575, 9.002, 12.106], [7.321, 4.562, 17.443], [3.225, 4.422, 13.291], [2.258, 3.482, 18.223], [9.489, 7.952, 13.79], [6.605, 8.572, 13.939]]}, "run_times": ["melt and quench of 2 cells with the learned potential PET-MAD, 64 runs (169 atoms): 3,645 to 6,798 s each on 4 vCPUs (AMD EPYC).", "r²SCAN relaxation, 128 runs (169 atoms): 113 to 1,267 s each on 16 vCPUs (AMD EPYC, Intel Xeon).", "HSE06 single point, 4 runs (169 atoms): 490 to 841 s each on 16 vCPUs (AMD EPYC, Intel Xeon)."]}